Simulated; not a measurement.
{"formula": "Cu2InGaTe2Se2", "space_group": "C2", "property": "second-order optical susceptibility", "method": {"name": "r²SCAN perturbation theory to third order, for the electrons at low frequency with the ions held, on the structure from r²SCAN+rVV10", "program": "The DFT code, with our own scripts for the figures over directions", "known_error": "The error of these figures isn't known, since our tests against measurement counted no such run."}, "notes": ["The response has local fields but no excitons, and keeps r²SCAN's own gap, which is about 0.4 eV on its k-mesh, though a mesh can miss the band edges.", "Copper's filled 3d levels lie too high in r²SCAN, which often makes the gap far too narrow, so the electrons' response may be several times too large.", "The values leave out spin–orbit coupling.", "The remaining notes are on the crystal's structure and ground state.", "r²SCAN+rVV10 puts Cu's and Ag's filled d levels too high, so such a compound's gap is typically 0.6 to 1.1 eV too narrow, and can close.", "With spin–orbit coupling a gap in r²SCAN+rVV10 is usually too narrow, so it needn't be nearer the real one than the gap without."], "caution": "Some of these results are doubtful; see the notes after them.", "structure": {"cell": {"a": 8.336, "b": 11.744, "c": 5.893, "beta": 134.89}, "sites": [["Cu", "2a", 0, 0, 0], ["Cu", "2b", 0, 0.2748, 0.5], ["In", "2a", 0, 0.5055, 0], ["Ga", "2b", 0, 0.769, 0.5], ["Te", "4c", 0.2236, 0.1433, 0.9858], ["Se", "4c", 0.2354, 0.8826, 0.4725]], "relaxed_in": "r²SCAN+rVV10", "starting_structure": "a calculated one from the Materials Project"}, "values": {"powder_d_pm_per_V": null, "largest_d_with_pump_and_harmonic_polarised_alike_pm_per_V": null}, "ground_state": {"method": "r²SCAN+rVV10", "program": "dft", "energy_above_hull_meV_per_atom": 34, "magnetic_order": "none"}, "notes_on_the_results": {"notes": ["This run failed a check, so its figures are only in these notes, as calculated, and aren't given as values. In r²SCAN+rVV10 the least direct gap is only 0.35 eV, under our limit of 0.7 eV, below which a response of third order depends strongly on the gap, and may not be converged.", "d = χ⁽²⁾/2 in pm/V, with x along a, y along b and z normal to both: d₂₃ = −202, d₁₆ = +71.8, d₁₄ = −48.7, d₂₂ = −11.8, and symmetry gives the rest.", "Kurtz and Perry's root mean square over orientations, as for a powder, is 139 pm/V. With the pump and its harmonic polarised alike, d reaches 246 pm/V, at θ = 37° from z and φ = 77° from x.", "The electrons' refractive index at low frequency is 3.324 for light polarised along b; 3.346 at θ = 24° from z and φ = 180° from x; 3.406 at θ = 66° from z and φ = 0° from x (x lies along a, and z is normal to a and b). Miller's ratio, the powder's d over the cube of the mean susceptibility of 10.3, is 0.128 pm/V. The run bounds its own numerical error at 0.52 pm/V in an entry of d."]}, "run_times": {"this_property": ["r²SCAN DFPT Raman tensors and χ⁽²⁾ with their ground state (8 atoms, 4×4×4 k-mesh, 490-point k-mesh for the density and further k-points of its own for the field's response): 33 min on 16 vCPUs (AMD EPYC)."]}}